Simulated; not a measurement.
{"formula": "Y3ScO6", "space_group": "Cmc2_1", "property": "point defect", "of": {"defect": "Mg on Sc's site"}, "method": {"name": "HSE06 supercell at one k-point, with the atoms held where r²SCAN left them after a search in PBEsol, and corrected for its size", "program": "VASP 6.6.1, with our DFT code for the band gap and the permittivities, and pydefect 0.10.1 for the correction", "known_error": "Only two deep acceptors' levels were checked, which were 0.06 and 0.13 eV deeper than measured; it binds localised holes less deeply than our study in r²SCAN, by up to 2 eV in the widest gaps."}, "notes": ["Charges from +3 to −1 were calculated, in a supercell of 80 atoms whose images lie 10.5 Å apart. There, at one mean-value k-point, away from Γ, VASP relaxed 14 defect structures with PBEsol, and then, with r²SCAN, the best at each charge that the defect held. A relaxation stops, often at its first step in the second functional, once it is predicted to gain under 4 meV more in the first or 8 meV in the second, and that gain is counted. One that runs out of steps may have up to 50 meV left. The size correction (after Kumagai and Oba) uses a static permittivity of 14.4 to 17.9 by axis.", "This Mg has no valence electron left to give once the defect's charge is −1, so at +1 the further holes are on the host's atoms. Only the nearest neighbours are listed, so longer bonds may be left out.", "The remaining notes are on the crystal's structure and ground state.", "The gap in r²SCAN is typically 20 to 30% too narrow, by our tests."], "caution": "Some of these results are doubtful; see the notes after them.", "structure": {"cell": {"a": 8.909, "b": 10.938, "c": 5.533}, "sites": [["Y", "4a", 0, 0.1028, 0], ["Y", "8b", 0.1998, 0.3874, 0.053], ["Sc", "4a", 0, 0.3388, 0.57], ["O", "4a", 0, 0.2775, 0.2254], ["O", "4a", 0, 0.4825, 0.8346], ["O", "8b", 0.1557, 0.2477, 0.7494], ["O", "8b", 0.1608, 0.0147, 0.2743]], "relaxed_in": "r²SCAN", "starting_structure": "a calculated one from the Alexandria database"}, "values": {"host_band_gap_eV": 5.39, "stable_charges": [1, -1], "transition_levels": [{"charges": "+1/-1", "above_valence_band_eV": 0.81, "below_conduction_band_eV": 4.58}]}, "ground_state": {"method": "r²SCAN", "program": "our DFT code", "energy_above_hull_meV_per_atom": 66, "magnetic_order": "none"}, "notes_on_the_results": {"notes": ["VASP then ran HSE06 on four of the defect's structures and on the perfect cell, with the atoms held. Those are the states that were stable in r²SCAN or might become so, and the hybrid hasn't tested any other charge. The valence-band top is the perfect cell's highest level, moved by r²SCAN's step from its k-point to the true top, and the gap of 5.4 eV is HSE06's by our DFT code.", "As the Fermi level rises through the gap, the defect's charge goes from +1 to −1. (+1/−1) lies 0.81 eV above the valence-band top and 4.58 eV below the conduction-band bottom. It takes more than one electron at once (negative U), and there the charge 0 lies 0.14 eV higher.", "Counting from the valence-band top, the study from r²SCAN's energies, in the same gap, has (+1/0) unsettled at 0.49 eV; (0/−1) at 0.99 eV. That study's energy at a charge of 0 isn't plain r²SCAN's, whose self-interaction tends to spread a carrier. The trapped hole's energy is taken from its orbital, as calculated in the same structure without that carrier.", "At a charge of −1, it has 5 O at 2.01 to 2.44 Å, where Sc had 5 O at 1.98 to 2.35 Å. At a charge of +1, it has 5 O at 1.97 to 2.12 Å, where Sc had 5 O at 1.98 to 2.35 Å, and lies 0.4 Å off the site, and two O have formed a bond of 1.54 Å.", "With self-interaction taken out, the study in r²SCAN traps a hole 0.99 eV from the valence-band top, at a charge of 0. Methods can differ by half an eV or more on such a carrier, even on one structure.", "HSE06 often makes so wide a gap too narrow, by a few tenths of an eV or, in the widest, by over 2 eV, so levels may lie further from one edge or both than is given, and one just inside the true gap may be missed.", "The remaining notes are on the crystal's structure and ground state.", "The crystal lies 66 meV per atom above another structure of this formula, one built by analogy with a form of Ho₃ScO₆, in space group R-3."]}, "run_times": {"this_property": ["Our DFT code, r²SCAN single point (20 atoms, 36 k-points): 12 s on 4 vCPUs (AMD EPYC).", "Our DFT code, HSE06 single point with band energies (20 atoms, 36 k-points, bands at 3 k-points): 87 s on 16 vCPUs (AMD EPYC).", "Our DFT code, r²SCAN single point with band energies (20 atoms, 64 k-points, bands at 4 k-points): 14 s on 4 vCPUs (AMD EPYC).", "Our DFT code, r²SCAN DFPT Γ-point phonons, permittivity and Born charges with their ground state (20 atoms, 36 k-points, further k-points of its own for the field's response): 52 s on 16 vCPUs (AMD EPYC).", "pydefect, finite-size charge corrections, 23 runs: 2 to 3 s each on 4 vCPUs, summing to 52 s.", "Its runs, timed or not, include those on the perfect crystal, and the semilocal search for the defect's structures."]}}